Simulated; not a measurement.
{"formula": "Ge2SeS", "space_group": "Pmc2_1", "property": "Seebeck coefficient against doping and temperature", "of": {"carriers": "electrons"}, "method": {"name": "Boltzmann equation at a constant relaxation time, on r²SCAN's bands with spin–orbit coupling and without rVV10", "program": "The DFT code and BoltzTraP2 26.3.1", "known_error": "In our only tests with gaps over 1 eV in r²SCAN, on three oxides and TiCoSb, whose gaps reach 2.2 eV, it fell short of all 14 measured coefficients, typically by a third. Our checks add no k-points between the lines that a note describes, so a value can occasionally be off by several times what they show, above all where many bands cross near an edge, as in a supercell."}, "notes": ["Each mass is that of one parabolic band with as many electrons and the same conductivity or Seebeck coefficient.", "The values without an axis are for grains of all orientations side by side.", "While one sign of carrier conducts, the coefficient depends on how the relaxation time changes with energy, and not on its length. The second set of values has scattering in proportion to the density of states, which in doped crystals missed measurements by more, nearly always falling short, and sometimes had the wrong sign.", "The highest power factor is sought among the dopings of 10¹⁷ to 10²¹ per cm³ that give the coefficient the carriers' own sign, and leave the Fermi level within 0.5 eV of the gap.", "Doping only moves the Fermi level in the static crystal's bands, which is crude at 10²¹ per cm³. Phonon drag and polarons are left out, and whether the crystal can be so doped or so heated isn't calculated.", "The remaining notes are on the crystal's structure and ground state.", "The gap in r²SCAN+rVV10 is typically 20 to 30% too narrow, by our tests."], "structure": {"cell": {"a": 3.703, "b": 4.499, "c": 10.748}, "sites": [["Ge", "2a", 0, 0.1086, 0], ["Ge", "2b", 0.5, 0.3558, 0.2485], ["Se", "2a", 0, 0.2617, 0.7685], ["S", "2b", 0.5, 0.2392, 0.4682]], "relaxed_in": "r²SCAN+rVV10", "starting_structure": "a calculated one from the Materials Project"}, "values": {"net_doping_per_cm3": [1e+18, 1e+19, 1e+20, 1e+21], "seebeck_coefficient_microvolt_per_K": {"300 K": [-520, -329, -172, -51], "600 K": [-646, -448, -258, -96], "900 K": [-696, -505, -310, -132]}, "seebeck_coefficient_with_scattering_by_density_of_states_microvolt_per_K": {"300 K": [-404, -212, -75, -31], "600 K": [-544, -348, -174, -58], "900 K": [-617, -424, -236, -86]}, "seebeck_coefficient_by_axis_microvolt_per_K": {"a": {"300 K": [-563, -371, -199, -55], "600 K": [-670, -472, -278, -105], "900 K": [-705, -524, -328, -147]}, "b": {"300 K": [-596, -400, -210, -53], "600 K": [-676, -478, -281, -102], "900 K": [-715, -523, -326, -141]}, "c": {"300 K": [-500, -309, -156, -49], "600 K": [-630, -433, -246, -91], "900 K": [-686, -493, -299, -124]}}, "conductivity_over_relaxation_time_1e18_per_ohm_m_s": {"300 K": [0.085, 0.83, 7.5, 60], "600 K": [0.069, 0.69, 6.7, 57], "900 K": [0.063, 0.62, 6.1, 54]}, "conductivity_over_relaxation_time_by_axis_1e18_per_ohm_m_s": {"a": {"300 K": [0.027, 0.27, 2.9, 29], "600 K": [0.029, 0.29, 2.9, 28], "900 K": [0.029, 0.28, 2.8, 27]}, "b": {"300 K": [0.036, 0.37, 4.4, 46], "600 K": [0.044, 0.45, 4.6, 45], "900 K": [0.045, 0.44, 4.5, 43]}, "c": {"300 K": [0.19, 1.9, 15, 100], "600 K": [0.13, 1.3, 13, 99], "900 K": [0.11, 1.1, 11, 92]}}, "undoped_seebeck_coefficient_microvolt_per_K": {"600 K": -553, "900 K": -370}, "undoped_seebeck_coefficient_with_scattering_by_density_of_states_microvolt_per_K": {"600 K": -724, "900 K": -459}, "undoped_seebeck_coefficient_by_axis_microvolt_per_K": {"a": {"600 K": -14, "900 K": 19}, "b": {"600 K": -511, "900 K": -408}, "c": {"600 K": -748, "900 K": -509}}, "undoped_conductivity_over_relaxation_time_1e18_per_ohm_m_s": {"600 K": 7.5e-05, "900 K": 0.0083}, "undoped_conductivity_over_relaxation_time_by_axis_1e18_per_ohm_m_s": {"a": {"600 K": 4.4e-05, "900 K": 0.0054}, "b": {"600 K": 5e-05, "900 K": 0.0058}, "c": {"600 K": 0.00013, "900 K": 0.014}}, "undoped_carriers_of_each_sign_per_cm3": {"600 K": 790000000000000.0, "900 K": 9.5e+16}, "fermi_level_above_the_conduction_band_bottom_eV": {"300 K": [-0.08, -0.02, 0.06, 0.22], "600 K": [-0.24, -0.12, 0.01, 0.2], "900 K": [-0.42, -0.24, -0.06, 0.18]}, "conductivity_mass_in_electron_masses": {"300 K": [0.33, 0.34, 0.38, 0.47], "600 K": [0.41, 0.41, 0.42, 0.49], "900 K": [0.46, 0.46, 0.46, 0.52]}, "seebeck_mass_in_electron_masses": {"300 K": [1.2, 1.3, 1.6, 1.7], "600 K": [1.6, 1.6, 1.7, 1.7], "900 K": [1.7, 1.7, 1.7, 1.7]}, "highest_power_factor_over_relaxation_time_1e10_W_per_m_K2_s": {"300 K": 25, "600 K": 60, "900 K": 97}, "doping_at_that_power_factor_per_cm3": {"300 K": 2e+20, "600 K": 4e+20, "900 K": 7e+20}, "seebeck_coefficient_at_that_power_factor_microvolt_per_K": {"300 K": -126, "600 K": -148, "900 K": -156}, "gap_of_these_bands_eV": 1.25}, "ground_state": {"method": "r²SCAN+rVV10", "program": "dft", "energy_above_hull_meV_per_atom": 31, "magnetic_order": "none"}, "notes_on_the_results": {"notes": ["The bands have a gap of 1.25 eV, against a gap of 1.26 eV without spin–orbit coupling.", "Within 0.3 eV of their bottom, the conduction bands have minima at Γ (one valley), at a point near k = (0.5, 0.12, 0) (2 valleys, with one spin, 0.03 eV higher), at a point near k = (0.5, 0.11, 0) (2 valleys, with one spin, 0.04 eV higher), at a point near k = (0.34, 0, 0.14) (2 valleys, 0.07 eV higher) and further off at other points. Here k is in the reciprocal axes of the conventional cell. Valleys with a barrier of under 15 meV between them count as one. Where the coupling parts the spins, a valley that is named for a point may lie beside it. Where two bands cross, the interpolation can make the crossing look like a valley.", "The sums count the calculated bands' states within 1.2 eV of the band edges, with BoltzTraP2's limit on the Fermi function's argument (fd._FD_XMAX) set to 60. For the second set, our script finds the mean squared velocity at each energy in bins of 0.005 meV, on up to eight randomly shifted k-meshes.", "BoltzTraP2 interpolated the bands from 2,002 k-points that symmetry leaves distinct, and misses further points near the edges by about 2 meV. The crystal's lattice planes lie up to 10.7 Å apart, so each k-point near a band edge was put on a line of 12 across the zone, at right angles to those planes. As a check, the sums were repeated with lines of half as many, and with a Fourier series that is smoother from one line to the next, each time with other random shifts. That changes the given tables of Seebeck coefficients and conductivities by 4% or less, with a coefficient's size taken as at least 86 μV/K and at most 500.", "The undoped values hang on the gap, and the coefficient above all on the assumption that electrons and holes have the same relaxation time. At 600 and 900 K they hold only for a perfect crystal, since a real one's defects can outnumber so few carriers. At 300 K so few carriers cross the gap that they aren't given."]}, "run_times": {"this_property": ["r²SCAN single point, 2 runs (8 atoms): 10 s (60 k-points) and 10 s (210 k-points) on 4 vCPUs (Intel Xeon 6975P-C).", "r²SCAN single point with band energies, 4 runs (8 atoms, 60 k-points): from 6 s (bands at 10 k-points) to 17 s (bands at 84 k-points) on 4 vCPUs, summing to 38 s.", "r²SCAN+SOC single point with band energies, 8 runs (8 atoms, 60 k-points): from 66 s (bands at 48 k-points) to 7.3 min (bands at 228 k-points) on 4 vCPUs (Intel Xeon), summing to 29 min.", "r²SCAN+SOC single point with band energies, 2 runs (8 atoms, 60 k-points): 40 s (bands at 144 k-points) and 50 s (bands at 219 k-points) on 16 vCPUs (AMD EPYC).", "BoltzTraP2, band interpolation and Boltzmann transport, 3 runs (8 atoms, 18 bands): from 49 s to 86 s (both of those: 2,002 irreducible k-points) on 4 vCPUs (AMD EPYC), summing to 3.6 min.", "BoltzTraP2, band interpolation and search for valleys (8 atoms, 18 bands, 641 irreducible k-points): 24 s on 4 vCPUs (Intel Xeon).", "Together these used 2.6 vCPU-hours."]}}